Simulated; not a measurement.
{"material": "amorphous Hf oxynitride with 35% N", "nominal_atomic_percent": {"Hf": 37.01, "N": 22.05, "O": 40.94}, "how_its_cells_were_made": "The learned potential PET-MAD-S 1.6 cooled 6 melts of about 100 atoms (starting temperature 4400 to 4500 K) at 96 to 300 K/ps, with its pressure corrected to DFT's, to 45% of their starting temperature, and then to 300 K in a few ps. VASP, in r²SCAN+rVV10 without spin, then relaxed each glass's atoms and volume at 0 K. Springs kept the hot anions from pairing. So fast a quench leaves more disorder than a real glass has, and the composition may really crystallise or unmix.", "cell": "Number 6 of 6. One cell's values scatter about the glass's.", "atoms_in_the_cell": {"Hf": 37, "N": 22, "O": 41}, "structure": {"method": "A learned potential's quench, last relaxed in r²SCAN+rVV10 by our DFT code.", "cubic_cell_side_angstrom": 10.76, "positions_angstrom": {"Hf": [[2.03, 8.77, 2.47], [10.57, 7.2, 0.13], [4.35, 6.67, 2.78], [6.18, 3.72, 3.53], [9.15, 2.16, 7.04], [4.69, 0.91, 2.94], [0.7, 10.54, 5.71], [9.92, 7.72, 3.84], [7.37, 6.81, 1.85], [0.63, 4.91, 7.25], [1.83, 6.58, 4.94], [8.94, 10.12, 8.54], [7.0, 1.86, 0.21], [6.47, 7.07, 5.35], [4.05, 10.43, 8.59], [1.95, 4.89, 1.63], [9.54, 7.54, 6.98], [8.68, 4.96, 4.97], [0.48, 2.61, 9.61], [9.22, 1.54, 3.62], [2.97, 2.54, 7.33], [3.78, 5.93, 7.08], [5.59, 5.08, 0.12], [9.29, 10.38, 0.96], [9.22, 4.26, 1.83], [6.14, 9.46, 0.33], [1.27, 1.56, 1.89], [7.34, 9.61, 3.62], [3.68, 2.07, 10.63], [1.16, 3.02, 4.73], [1.08, 10.36, 9.96], [6.38, 7.28, 8.75], [8.69, 4.67, 9.52], [6.06, 3.24, 7.99], [6.27, 0.91, 5.99], [3.58, 7.56, 10.39], [3.69, 9.14, 5.2]], "N": [[4.97, 1.45, 7.57], [10.14, 3.62, 5.71], [1.8, 3.78, 8.44], [2.52, 1.18, 9.17], [6.42, 5.17, 4.86], [8.29, 8.31, 4.95], [2.12, 4.56, 5.7], [1.42, 8.75, 4.57], [3.87, 8.24, 1.56], [5.22, 8.91, 9.29], [6.16, 7.12, 0.12], [10.17, 9.18, 10.17], [8.15, 3.43, 3.53], [1.81, 1.55, 6.01], [2.23, 6.45, 2.96], [0.02, 1.06, 0.33], [10.47, 6.46, 5.39], [10.41, 9.4, 7.14], [3.97, 7.11, 4.98], [7.72, 10.63, 10.36], [8.9, 6.04, 3.09], [5.91, 5.31, 2.16]], "O": [[7.39, 0.78, 4.26], [0.12, 5.45, 1.4], [7.5, 3.98, 0.5], [9.92, 3.68, 8.23], [5.16, 3.25, 9.93], [8.4, 1.48, 1.6], [8.01, 8.33, 8.23], [3.1, 9.86, 6.9], [7.98, 6.17, 6.6], [6.77, 5.16, 8.92], [9.76, 0.94, 5.55], [5.64, 2.38, 1.75], [0.03, 8.17, 1.94], [5.93, 10.35, 2.2], [6.16, 7.75, 3.34], [1.66, 10.2, 1.17], [5.37, 7.27, 7.03], [7.72, 2.63, 9.09], [3.73, 5.49, 0.85], [10.09, 6.24, 8.59], [5.64, 9.85, 5.2], [4.34, 6.14, 9.07], [10.54, 2.95, 2.67], [4.45, 4.06, 7.13], [1.95, 6.64, 7.22], [5.09, 0.57, 10.48], [1.91, 3.1, 0.39], [2.23, 3.39, 2.97], [9.94, 3.66, 10.72], [5.13, 2.09, 4.51], [0.65, 0.89, 3.68], [3.27, 1.32, 1.65], [8.75, 6.19, 0.23], [1.71, 6.85, 10.63], [7.8, 0.42, 7.23], [3.38, 10.21, 3.53], [2.66, 9.18, 9.57], [7.85, 8.79, 1.63], [7.28, 2.82, 6.41], [10.27, 1.07, 8.47], [9.27, 10.22, 3.08]]}}, "density": {"method": "The volume that VASP's r²SCAN+rVV10 gave after the learned potential's quench.", "known_error": "It was 4% from the measured density (root mean square) in 45 oxide glasses and dense films.", "g_per_cm3": 10.1}, "thermal_conductivity": {"method": "Calculated by the harmonic theory of Allen and Feldman, in r²SCAN+rVV10 without spin, by our plane-wave PAW DFT code. That relaxed the cell's atoms again at its volume, to 0.003 eV/Å, and found its force constants by perturbation theory, at 500 eV and Γ. They were interpolated to 4×4×4 wavevectors, with the long-ranged forces of the Born charges. A mode's diffusivity sums its couplings to the others by the heat flux, and we gave that sum's delta function a Gaussian's standard deviation of 1.1 meV, which is four spacings of the lower half of the modes. The modes have Bose–Einstein statistics, and the structure is frozen at every temperature. Anharmonicity, the long free paths of sound waves, any electrons' heat and a film's interfaces are left out.", "known_error": "It usually reads low, and it failed its check on films. For about 55 bulk oxide glasses at room temperature, it gave a median 0.8 of the measured value, and 0.65 to 1.1 for eight in ten. About a quarter of those were measured as diffusivities, which we multiplied by our own heat capacities. For 19 oxide and nitride films the median was 0.8 too, but that range was 0.5 to 1.6, and it predicted the changes between one laboratory's films no better than assuming none. In–Zn and In–Ga–Zn oxides read 0.45 to 0.75, and no oxide of Hf or Zr could be checked. Other temperatures are nearly unchecked, and the cold values can be much lower still, as Si₃N₄'s was at 100 K.", "at_300_k_w_per_m_k": 0.83, "along_x_y_and_z_at_300_k_w_per_m_k": [0.817, 0.85, 0.822], "by_temperature_w_per_m_k": {"100 K": 0.411, "150 K": 0.562, "200 K": 0.679, "250 K": 0.766, "300 K": 0.83, "400 K": 0.91, "500 K": 0.955, "600 K": 0.982}}, "dielectric_response": {"method": "Perturbation theory in r²SCAN+rVV10 by our DFT code, on a shifted 2×2×2 mesh, with the ions' part from the harmonic modes at Γ. One soft mode can dominate that part in a cell.", "known_error": "These weren't themselves checked against measurements. In 356 oxide cells both constants were a median 2% above those of a method in VASP, whose static constant erred by about 25% against measured oxides. That one was 1.6 to 1.8 times too high for five of nine films with much La or Zr, and only 0.4 to 0.6 of the four highest measured constants, those of Nb₂O₅, SrTa₂O₆, LaLuO₃ and a bismuth borate.", "electronic_dielectric_constant": 5.63, "static_dielectric_constant": 23.6, "mean_born_charges_e": {"Hf": 4.89, "N": -3.24, "O": -2.67}}, "notes_on_the_results": {"remarks": ["1 of the 6 melts showed Bragg peaks at first, and ended amorphous only when cooled again, faster."]}, "run_times": ["r²SCAN+rVV10 relaxation, perturbation theory with a field and Allen–Feldman sums in our DFT code (100 atoms): 938 s on 16 vCPUs (AMD EPYC)."]}